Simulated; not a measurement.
{"formula": "Fe3Co2Ni3", "space_group": "Immm", "property": "plasma frequency and Fermi velocity", "method": {"name": "r²SCAN", "program": "The DFT code and BoltzTraP2 26.3.1", "known_error": "In our tests on 28 metals, its plasma frequencies missed the measured ones by 13% in the median and were mostly too high, most of all in the magnets Fe and FeSn, at 1.7 and 2.6 times the measured."}, "notes": ["BoltzTraP2 interpolated the bands from 7201 irreducible k-points. The sums over the Fermi surface are at 300 K, without spin–orbit coupling. The plasma frequency is Drude's, unscreened. All electrons are taken to have one mean free path λ, which isn't calculated. Correlations that make electrons heavier are left out.", "These are the figures of the magnetic order that is given, and can change much with that order.", "The remaining notes are on the crystal's structure and ground state.", "r²SCAN puts the magnetic metals Cr, Fe and Co too low in energy beside many of their compounds, so one that has been made can seem unstable, most of all where that element is among its competing phases.", "r²SCAN can give a metal moments that are too large, or that the real one lacks, and can choose the wrong order."], "structure": {"cell": {"a": 3.489, "b": 3.56, "c": 14.267}, "sites": [["Fe", "2a", 0, 0, 0], ["Fe", "4j", 0.5, 0, 0.1262], ["Co", "4i", 0, 0, 0.248], ["Ni", "2c", 0.5, 0.5, 0], ["Ni", "4j", 0.5, 0, 0.3738]], "relaxed_in": "r²SCAN", "starting_structure": "a calculated one from the Alexandria database"}, "values": {"plasma_frequency_eV": 6.53, "rms_fermi_velocity_1e5_m_per_s": 5.42, "resistivity_times_mean_free_path_1e-16_ohm_m2": 8.47, "lowest_plasma_frequency_eV": 6.47, "highest_plasma_frequency_eV": 6.59, "resistivity_times_mean_free_path_along_best_axis_1e-16_ohm_m2": 8.02, "resistivity_times_mean_free_path_along_worst_axis_1e-16_ohm_m2": 8.88, "spin_polarisation_of_current_percent": 64}, "ground_state": {"method": "r²SCAN", "program": "dft", "energy_above_hull_meV_per_atom": 116, "magnetic_order": "ferromagnetic"}, "notes_on_the_results": {"notes": ["The plasma frequency is 6.59 eV along b, 6.54 along a and 6.47 along c, with a root mean square of 6.53.", "The resistivity times λ is 8.02 × 10⁻¹⁶ Ω m² along a, 8.56 along b and 8.88 along c, with a harmonic mean of 8.47.", "The mean plasma frequency is 5.91 eV for the majority spin and 2.78 eV for the minority spin, which add in squares. In these sums the two spins have 0.13 and 0.49 states per eV and atom, with root-mean-square velocities of 10.6 and 2.60 × 10⁵ m/s. With one relaxation time, the current's spin polarisation is 64%, in favour of the majority spin."]}, "run_times": {"this_property": ["r²SCAN single point with band energies, 32 runs (8 atoms, 1,125 k-points, spin-polarised): from 19 s (bands at 424 k-points) to 32 s (bands at 320 k-points) on 16 vCPUs (AMD EPYC), summing to 13 min.", "BoltzTraP2, band interpolation and Boltzmann transport, 4 runs (8 atoms, 19 bands): from 34 s (373 irreducible k-points) to 82 s (2,645 irreducible k-points) on 4 vCPUs, summing to 3.2 min.", "BoltzTraP2, band interpolation and Boltzmann transport (8 atoms, 19 bands, 7,201 irreducible k-points): 3.9 min on 32 vCPUs (Intel Xeon).", "Together these used 5.6 vCPU-hours."]}}